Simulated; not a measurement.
{"formula": "NaInTe2", "space_group": "I4/mcm", "property": "the band gap in LAK, TASK, mTASK or HLE17, semilocal stand-ins for a hybrid", "method": {"name": "a meta-GGA made for gaps, starting from the crystal as relaxed in r²SCAN+rVV10", "program": "VASP 6.6.1", "settings": {"functional": "LAK"}, "run_in": "LAK", "in_general": "Each meta-GGA is self-consistent on the ground state's structure and magnetic order, without spin–orbit coupling. Against measured gaps, our mean signed errors for s–p semiconductors and for insulators over 4.5 eV were: TASK +0.1 and −0.5 eV, mTASK +0.4 and +0.5, LAK −0.2 and −2.4, HLE17 −0.3 and −1.7, and r²SCAN −0.6 and −2.5. All were low for oxides with empty d shells, and TASK averaged −0.7 in oxides and fluorides. VASP gives the levels, and our own scripts find the band edges. Any check in GPAW calls Libxc through a wrapper of our own for LAK and HLE17, and makes some of its PAW files afresh."}, "structure": {"cell": {"a": 8.279, "c": 7.198}, "sites": [["Na", "4a", 0, 0, 0.25], ["In", "4b", 0, 0.5, 0.25], ["Te", "8h", 0.1855, 0.6855, 0]], "relaxed_in": "r²SCAN+rVV10", "starting_structure": "a measured one from the Crystallography Open Database"}, "values": {"band_gap_in_LAK_in_eV": 1.21, "excess_of_the_least_direct_gap_over_the_band_gap_in_LAK_in_eV": 0.18}, "notes_on_the_results": {"notes": ["Band gap in LAK, by VASP, on the structure that r²SCAN+rVV10 gave: 1.21 eV, indirect, from a point near k = (0.22, 0.22, 0) to the zone-boundary point k = (1, 0, 0). The least direct gap is 1.38 eV, at the zone-boundary point k = (1, 0, 0). Here k is in the reciprocal axes of the conventional cell.", "Band gap in r²SCAN+rVV10 itself, by our DFT code in the ground state: 0.96 eV, indirect, from a point near k = (0.19, 0.19, 0) to the zone-boundary point k = (1, 0, 0)."]}, "run_times": {"this_calculation": ["VASP, LAK ground state and band-edge search (8 atoms, 72 k-points): 2.2 min on 16 vCPUs (AMD EPYC)."]}}